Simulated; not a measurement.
{"formula": "AgBi2RuO6", "space_group": "R3", "property": "magnetic ordering temperature, exchange couplings and magnons", "method": {"name": "r²SCAN linear response, with a classical Monte Carlo", "program": "The DFT code and UppASD 6.0.2", "known_error": "On insulators it came within a fifth of the measured ordering temperature for 10 of 16 in our first test, but within a quarter for only 3 of 11 in a second, where it gave 0.5 to 5 times the measured one."}, "notes": ["These values belong to the calculated collinear order, which may well not be the real one, and another order would have others.", "The spins are turned slightly, with all the electrons free to relax, and the energy is mapped on E = −Σ J e·e over pairs of unit vectors, so a positive J favours parallel spins.", "The response is on a k-mesh of 96 points, with 212 empty bands and a smearing of 0.05 eV.", "The model leaves out anisotropy, which can hold a collinear order against a small gain.", "The Curie–Weiss temperature is much rougher than an ordering temperature, and can have the wrong sign where couplings compete.", "A coupling's neighbours are the number of such pairs that an atom of its first site has, on average.", "With the same couplings, quantum spins S would have mean-field and Curie–Weiss temperatures (S + 1)/S times as large as these classical ones.", "An element's sites are numbered as they come in the structure.", "The values leave out spin–orbit coupling.", "The remaining notes are on the crystal's structure and ground state.", "With spin–orbit coupling a gap in r²SCAN is usually too narrow, so it needn't be nearer the real one than the gap without.", "The magnetic orders were compared without spin–orbit coupling, which is strong on Ru, and can change which is lowest.", "r²SCAN can choose the wrong magnetic order, or give one to a crystal that really has none."], "caution": "Some of these results are doubtful; see the notes after them.", "structure": {"cell": {"a": 5.834, "c": 14.26}, "sites": [["Ag", "3a", 0, 0, 0], ["Bi", "3a", 0, 0, 0.2371], ["Bi", "3a", 0, 0, 0.7505], ["Ru", "3a", 0, 0, 0.5366], ["O", "9b", 0.0736, 0.3526, 0.1357], ["O", "9b", 0.0718, 0.6602, 0.2946]], "relaxed_in": "r²SCAN", "starting_structure": "a calculated one from the Alexandria database"}, "values": {"neel_temperature_K": null, "mean_field_temperature_K": null, "curie_weiss_temperature_K": -347, "model_keeps_the_order": false, "magnon_bandwidth_meV": null, "mean_spins_with_what_they_induce_μB": {"Ru": 2.77}, "chief_couplings": [{"pair": "Ru–Ru", "distance_Å": 5.83, "neighbours": 6, "spins": "67% opposed", "J_meV": -11.3}, {"pair": "Ru–Ru", "distance_Å": 5.83, "neighbours": 6, "spins": "67% opposed", "J_meV": -3.5}, {"pair": "Ru–Ru", "distance_Å": 8.24, "neighbours": 2, "spins": "parallel", "J_meV": -0.1}, {"pair": "Ru–Ru", "distance_Å": 8.24, "neighbours": 2, "spins": "parallel", "J_meV": -0.06}, {"pair": "Ru–Ru", "distance_Å": 8.24, "neighbours": 2, "spins": "parallel", "J_meV": -0.01}, {"pair": "Ru–Ru", "distance_Å": 10.1, "neighbours": 24, "spins": "67% opposed", "J_meV": {"from": -0.15, "to": 0.2}}]}, "ground_state": {"method": "r²SCAN", "program": "dft", "energy_above_hull_meV_per_atom": 47, "magnetic_order": "antiferromagnetic"}, "notes_on_the_results": {"notes": ["In this calculation it is an insulator. The moment on O1 (0.15 μB) counts as induced, and not as a spin.", "All of one atom's couplings add up to: Ru +32.5 meV. In such a sum each counts as positive where it favours this order. The model fades them out between 7 and 14 Å, and each sum is of the faded ones, though the chief couplings are given whole. Pairs that the crystal's symmetry relates have different couplings in this order, which no Heisenberg model on a rigid lattice would give. One cause may be that the order strains the cell, so that the pairs' lengths differ from those listed by up to 0.16 Å. The couplings are therefore averaged, and then add up to: Ru +29.5 meV. In the model, parallel spins lie 60 meV per spin above this order, with the structure held.", "Cooled in UppASD, the model ends in a spiral or canted state, 2.6 meV per spin below this order. That gain is 15.1% of the cooled state's energy. In that state the Ru–Ru pairs at 5.83 Å that are opposed in this order have a mean cosine of −0.47, and the Ru–Ru pairs at 5.83 Å that are parallel in this order have a mean cosine of +0.06. That is for the averaged couplings. With those that were calculated, a small turn lowers this order's energy.", "In a classical Monte Carlo (UppASD) the cooled state orders at 43 K, against 134 K in mean field. Since that state isn't the collinear order that was calculated, neither of its temperatures is given as a value. Couplings from small turns may not hold so far from the calculated order, so they suggest only that turning some spins would lower it. In one direction the order has next to no stiffness, so the Monte Carlo's figure depends much on the shape of the sample that was simulated, and isn't given as a value.", "The remaining notes are on the crystal's structure and ground state.", "A non-collinear magnetic order, of which none was calculated, is likely to be lower.", "In its magnetic order, a distortion strains the crystal by up to 1.7% and shifts atoms by up to 0.06 Å, which is averaged out in the structure that is given.", "Without a U, the gap in r²SCAN of a compound with moments on an open d shell can be several times too narrow."]}, "run_times": {"this_property": ["r²SCAN single point (20 atoms, 60 k-points, spin-polarised, light settings): 15 s on 16 vCPUs (AMD EPYC).", "r²SCAN single point with exchange couplings (20 atoms, 96 k-points, spin-polarised): 11 min on 16 vCPUs (AMD EPYC).", "UppASD, classical Heisenberg Monte Carlo temperature scan with the model's ground state (2 spins and 78 couplings per cell, supercells of some thousands of spins): 51 s on 16 vCPUs (AMD EPYC).", "Together these used 3.1 vCPU-hours."]}}